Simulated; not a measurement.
{"formula": "SnGe3Te4", "space_group": "R3m", "property": "vacancy", "of": {"defect": "Te vacancy", "charge": 0}, "method": {"name": "r²SCAN+rVV10 supercell, relaxed in a fixed cell", "program": "dft", "known_error": "In 25 pure metals the vacancy's energy was 0.3 eV from the measured one on average and up to 1.1 eV off, and five vacancies other than O's in compounds with a gap were 0.2 to 1.1 eV too low; no alloy or metallic compound was checked, and of magnetic compounds only two oxides, whose O vacancies were 0.3 and 0.9 eV too high."}, "notes": ["Only the neutral defect was calculated, though in a crystal with a gap a charged one may cost less.", "An element's sites are numbered in the order in which the structure lists them.", "The values leave out spin–orbit coupling.", "The remaining notes are on the crystal's structure and ground state.", "The ground state's two gaps alone don't show whether spin–orbit coupling has inverted the bands."], "caution": "The crystal's structure or ground state is in some doubt; see the notes after the results.", "structure": {"cell": {"a": 8.494, "c": 11.069}, "sites": [["Sn", "3a", 0, 0, 0], ["Ge", "9b", 0.1666, 0.8334, 0.315], ["Te", "3a", 0, 0, 0.5189], ["Te", "9b", 0.1694, 0.8306, 0.8517]], "relaxed_in": "r²SCAN+rVV10", "starting_structure": "an ordered model of a disordered alloy, made by putting other elements into a structure from the Materials Project or the Crystallography Open Database and relaxing it with the learned potential PET-OMat"}, "values": {"formation_energy_with_its_atom_put_in_its_element_eV": null, "element_as": null, "change_of_net_moment_muB": null}, "ground_state": {"method": "r²SCAN+rVV10", "program": "dft", "energy_above_hull_meV_per_atom": 38, "magnetic_order": "none"}, "notes_on_the_results": {"notes": ["Its energy isn't settled. The electrons or holes that it frees crowd the bands of so small a supercell, which can make its energy far too high. In a supercell of 64 atoms that repeats every 12.3 Å, the calculation gave 1.06 eV for the vacancy on Te2, against trigonal Te (space group P3_121). That is after 0.77 eV was taken off, by an estimate, for electrons or holes that crowd the bands. A lone vacancy's energy in this crystal may be very different, so nothing here counts as a value. A learned potential (PET-OMat) gave DFT its first guess.", "The remaining notes are on the crystal's structure and ground state.", "In r²SCAN+rVV10, a gap as narrow as this crystal's is often half the real one, or less."]}, "run_times": {"this_property": ["The learned potential PET-OMat, relaxations of a supercell with a vacancy (63 atoms, 2 defect positions): 73 s on 16 vCPUs (Intel Xeon).", "r²SCAN+rVV10 relaxation in a fixed cell, 14 runs (9 k-points): from 78 s (63 atoms, 7 steps) to 5.0 min (63 atoms, 16 steps) on 16 vCPUs (AMD EPYC), summing to 30 min.", "r²SCAN+rVV10 single point, 31 runs (63 atoms): from 32 s (9 k-points) to 2.4 min (9 k-points, spin-polarised) on 16 vCPUs (AMD EPYC), summing to 46 min.", "r²SCAN+rVV10 single point, 2 runs (8 atoms): 9 s (72 k-points) and 14 s (6×6×6 k-mesh) on 4 vCPUs (AMD EPYC).", "Together these used 21 vCPU-hours.", "Its runs, timed or not, include those on the perfect crystal, but not any shared ones behind its element's energy."]}}